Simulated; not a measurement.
{"formula": "Ti2Pd2Sn", "space_group": "R-3m", "property": "orbital make-up of the electronic states", "method": {"name": "r²SCAN, with Löwdin's projections of the states", "program": "our DFT code", "known_error": "In our tests on 61 crystals, our DFT code and VASP agreed within 0.05 eV on a centre and 1 point on a share nine times in ten, but another choice of orbitals often changes a share by 10 to 60% of itself, and typically moves a centre by 0.1 eV, or by 0.3 for an early metal's d and 0.7 for a metal's p."}, "notes": ["Our DFT code projects the states on free atoms' orbitals, made orthogonal by Löwdin's method, and our own script averages over energy, so counts and shares are approximate.", "A shell's centre is the mean energy of the middle 80% of its filled states, over all its element's atoms, and its marks are the means around their 10% and 90% points. Its count includes its share of the bonds, so a formally empty shell has one too.", "Energies are from the Fermi level, and states are counted down to −12 eV, or −17 for Ti 3d, Sn 5s and Sn 5p. A shell may have gaps between its marks, so its centre is a mean and needn't be a level. Weight in a distant band can pull a mark far out, and the centre too.", "Densities of states are of both spins, and are converged to about 5%, except beside narrow peaks and in dips. Those at the Fermi level are averaged over about 0.1 eV, so beside a steep edge they take in its tail.", "The rest of the states lies in shells that aren't named, such as most elements' outer s, or in no orbital, as between the atoms. Most metals' empty p shells aren't projected on, so their neighbours' counts and shares take in part of that weight.", "These states are calculated without spin–orbit coupling, which would split Sn 5p.", "The remaining notes are on the crystal's structure and ground state.", "r²SCAN can give a metal moments that are too large, or that the real one lacks, and can choose the wrong order."], "structure": {"cell": {"a": 4.493, "c": 14.275}, "sites": [["Ti", "6c", 0, 0, 0.2067], ["Pd", "6c", 0, 0, 0.4044], ["Sn", "3a", 0, 0, 0]], "relaxed_in": "r²SCAN", "starting_structure": "a calculated one from the Alexandria database"}, "values": {"filled_shells": {"Ti 3d": {"electrons_per_atom": 2.8, "centre_eV": -1.81, "lower_mark_eV": -4.6, "upper_mark_eV": -0.3}, "Pd 4d": {"electrons_per_atom": 9.3, "centre_eV": -3.64, "lower_mark_eV": -4.9, "upper_mark_eV": -1.9}, "Sn 5s": {"electrons_per_atom": 1.3, "centre_eV": -8.38, "lower_mark_eV": -9.5, "upper_mark_eV": -3.0}, "Sn 5p": {"electrons_per_atom": 3.2, "centre_eV": -3.49, "lower_mark_eV": -5.7, "upper_mark_eV": -0.8}}, "states_at_the_fermi_level_per_eV_per_atom": 0.47, "mean_states_per_eV_per_atom_in_ranges_from_the_fermi_level": {"−1.5 to 0 eV": 0.71, "−0.3 to 0 eV": 0.64, "0 to 0.3 eV": 0.38, "0 to 1.5 eV": 0.79}, "shares_at_the_fermi_level_percent": {"Ti 3d": 64, "Pd 4d": 20, "Sn 5p": 7, "the rest": 9}, "states_at_the_fermi_level_per_eV_per_atom_of_its_element": {"Ti 3d": 0.75, "Pd 4d": 0.23, "Sn 5s": 0.01, "Sn 5p": 0.16}}, "ground_state": {"method": "r²SCAN", "program": "our DFT code", "energy_above_hull_meV_per_atom": 30, "magnetic_order": "ferromagnetic"}, "notes_on_the_results": {"notes": ["Within 1.5 eV of the Fermi level the density of states, per eV and atom and averaged over about 0.1 eV, is highest (1.27) at the upper end of that range. Within 1.5 eV of the Fermi level it is lowest (0.33) at +0.25 eV."]}, "run_times": {"this_property": ["Our DFT code, r²SCAN single point with density of states (5 atoms, 10×10×10 k-mesh, 18×18×18 k-mesh for the density of states, spin-polarised): 33 s on 16 vCPUs (AMD EPYC)."]}}